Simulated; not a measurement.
{"formula": "AgMnS2", "space_group": "P-1", "property": "band gap", "method": {"name": "HSE06, without phonons or spin–orbit coupling", "program": "dft", "known_error": "In our tests on 44 magnetic insulators of 3d metals, HSE06 missed the measured gap, mostly an edge of absorption, by 0.7 eV on average, and was usually too wide."}, "notes": ["Whether the gap is direct is judged in the zone of the magnetic cell, which is twice as large as the crystal's primitive cell and folds its bands.", "HSE06 can hold up moments and open a false gap in a compound that is really a metal, as many with one d electron or a mixed valence are.", "The remaining notes are on the crystal's structure and ground state.", "The crystal's structure is within 0.1 Å of space group C2/m.", "r²SCAN can choose the wrong magnetic order, or give one to a crystal that really has none."], "caution": "The crystal's structure or ground state is in some doubt; see the notes after the results.", "structure": {"cell": {"a": 3.414, "b": 3.767, "c": 6.61, "alpha": 98.46, "beta": 90.56, "gamma": 116.89}, "sites": [["Ag", "1a", 0, 0, 0], ["Mn", "1f", 0.5, 0, 0.5], ["S", "2i", 0.1759, 0.3473, 0.7056]], "relaxed_in": "r²SCAN", "starting_structure": "a calculated one from the Alexandria database"}, "values": {"band_gap_eV": 0.67, "gap_type": "indirect", "least_direct_gap_eV": 1.49}, "ground_state": {"method": "r²SCAN", "program": "dft", "energy_above_hull_meV_per_atom": 2, "band_gap_eV": 0.28, "magnetic_order": "antiferromagnetic"}, "notes_on_the_results": {"notes": ["The remaining notes are on the crystal's structure and ground state.", "The crystal's relaxation began in space group C2/m with 4 atoms in the primitive cell, and didn't keep that symmetry.", "Against the structure on which the magnetic orders were first compared, the lowest one's relaxation strains the crystal by up to 9.6% and shifts atoms by up to 0.34 Å.", "Calculated moments can open a gap as narrow as this crystal's in one that is really a metal, as r²SCAN's do in TaSe₂, though a real gap may also be wider."]}, "run_times": {"this_property": ["HSE06 single point with band energies, 2 runs (8 atoms, 54 k-points, bands at 9 k-points, spin-polarised): 25 to 39 s each on 16 vCPUs (Intel Xeon).", "PBEsol+U single point, 2 runs (8 atoms, 24 k-points, spin-polarised): 6 to 9 s each on 4 vCPUs (Intel Xeon).", "PBEsol+U search for the lowest filling of the orbitals (8 atoms, 24 k-points, spin-polarised, light settings): 21 s on 4 vCPUs (Intel Xeon).", "Together these used 19 vCPU-minutes."]}}